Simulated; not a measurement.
{"formula": "TmBi", "space_group": "Fm-3m", "property": "optical response and colour of a metal", "method": {"name": "r²SCAN+rVV10", "program": "our DFT code", "known_error": "In our tests on 21 metals, its reflectance near 633 nm missed the measured one by 4 percentage points in the median, but by 19 to 28 in copper, TiN and AuAl₂, and in an earlier test by 38 in VN."}, "notes": ["The spectrum is that of independent particles, without local fields or spin–orbit coupling. The free electrons' damping isn't calculated, but taken as 0.1 eV. The transitions between bands are smeared by 0.1 eV, and their lifetimes, which would smooth peaks and dips, are left out.", "A reflectance is a flat surface's at normal incidence, and the colour is that of its mirror reflection in daylight. They and ε are means over polarisations. The film is free-standing and has that mean ε, and the sunlight is AM1.5G. The sphere is far smaller than the wavelength, and a value for a range is a mean over photon energy.", "The 4f electrons of Tm are held in the core, so every transition from or to them is missing.", "The lowest plasmon is taken as the first energy at which ε₁ rises through zero with an ε₂ under 2, or under 5 if that zero is sharp. The strongest peak of energy loss can lie far higher. Over 8 eV ε₁ often grazes zero, so the plasmon can be many eV wide, and another zero could have counted. Its energy hasn't been tested against measurement.", "The remaining notes are on the crystal's structure and ground state.", "Tm is calculated as trivalent, with its 4f electrons held in the core, so their moment and levels are left out. Its PAW file is pslibrary's, regenerated with an added f projector that was set by agreement with VASP.", "The ground state's values with spin–orbit coupling are our DFT code's without it, plus the changes that VASP finds in r²SCAN, since our DFT code can't add it with our PAW files that hold 4f electrons in the core."], "values": {"unscreened_plasma_energy_of_free_electrons_eV": 2.35, "lowest_plasmon_eV": 13.2, "interband_onset_eV": null, "reflectance_percent": {"450 nm": 42, "550 nm": 42, "633 nm": 42, "650 nm": 42}, "permittivity_at_633_nm": {"ε1": 10, "ε2": 14}, "interband_ε2": {"0.5 eV": 9.1, "0.75 eV": 2.5, "1 eV": 3.4, "1.25 eV": 15, "1.5 eV": 15, "2 eV": 14, "3 eV": 13, "5 eV": 11}, "colour_CIELAB": {"L*": 71, "a*": 0, "b*": 0, "C*": 0}, "sunlight_absorbed_by_an_opaque_piece_percent": 58, "daylight_through_a_10_nm_film_percent": 31, "absorption_of_a_small_sphere_in_water_um2_per_um3": {"400 to 700 nm": 11, "700 to 1350 nm": 3.5}, "mean_interband_ε2_from_800_to_2500_nm": 8.5}, "structure": {"cell": {"a": 6.195}, "sites": [["Tm", "4a", 0, 0, 0], ["Bi", "4b", 0.5, 0.5, 0.5]], "relaxed_in": "r²SCAN+rVV10", "starting_structure": "a calculated one from the Materials Project"}, "ground_state": {"method": "r²SCAN+rVV10", "program": "our DFT code", "energy_above_hull_meV_per_atom": 0, "magnetic_order_without_4f_moments": "none"}, "notes_on_the_results": {"notes": ["The mean ε₁ first rises through zero at 0.58 eV, but with an ε₂ of 9.9 that is too damped to count as a plasmon. The lowest zero that is sharp, or has little loss, is the plasmon at 13.20 eV.", "Up to 8 eV, the mean ε₂ of the transitions between bands has local peaks of 9.4 at 0.5 eV, 15 at 1.4 eV, 15 at 4.2 eV and 8.7 at 6.8 eV. It is already over 1 at 0.3 eV, the lowest energy that is looked at, so no onset is given. A clear window, in which it stays under 1 just above the plasmon, is looked for only where the plasmon lies under 5 eV.", "Between 0.5 and 5 eV, a small sphere of it in water absorbs with its most prominent peak at 0.61 eV, where its cross-section for each volume is 5.9 μm² per μm³ and ε is 1.3 + 8.4i. By 5 eV that cross-section has risen further, to 50. The sphere's plasmon needs ε₁ near −3.5 and a small ε₂."]}, "run_times": {"this_property": ["Our DFT code, r²SCAN+rVV10 single point with independent-particle optics (2 atoms, 1,024 k-points, 22 empty bands): 30 s on 4 vCPUs (AMD EPYC)."]}}